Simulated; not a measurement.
{"formula": "Sr4PtO6", "space_group": "R-3c", "property": "surface energy and band edges", "of": {"face": "(1 1 -2 0)", "termination": "2 Sr, with 2 O at 0.12 Å beneath it as cut"}, "method": {"name": "r²SCAN on a slab, with HSE06 for the band edges that are marked so", "program": "dft", "known_error": "In our tests on ten faces, ionisation energies were on average 0.4 eV off in HSE06 and 0.8 in r²SCAN, and up to 1.1 and 1.7 too low (MgO), and seven faces' affinities 0.3 and 0.4 eV off on average, and up to 0.9 and 1.2; the surface energy is untested."}, "notes": ["The band edges are the crystal's own, and leave out the face's states in the gap.", "The cut breaks 23.9 Sr–O (2.60 to 2.76 Å) bonds per nm², for the two new faces together.", "The slab is bare and stoichiometric. A learned potential (PET-OMat) chose its cut and starting positions, from which r²SCAN relaxed it, with its middle held. A reconstruction may have been missed.", "The values leave out spin–orbit coupling.", "The remaining notes are on the crystal's structure and ground state.", "In our tests on compounds of Rh, Ir, Pd, Pt or Au with oxygen or a halogen, the gap in r²SCAN was typically 30 to 50% narrower than HSE06's, which may itself be too wide."], "caution": "Some of these results are doubtful; see the notes after them.", "values": {"surface_energy_J_per_m2": 0.92, "ionisation_energy_eV": 3.3, "electron_affinity_eV": 0.64, "ionisation_energy_hse06_eV": 4.07, "electron_affinity_hse06_eV": 0.11, "gap_at_face_eV": 2.5, "empty_surface_states_below_conduction_bottom_eV": 0.16, "tensile_surface_stress_averaged_over_directions_N_per_m": 0.6, "outer_atoms_move_out_from_slab_middle_A": {"Sr": -0.22}}, "structure": {"cell": {"a": 9.749, "c": 11.913}, "sites": [["Sr", "6a", 0, 0, 0.25], ["Sr", "18e", 0.368, 0, 0.25], ["Pt", "6b", 0, 0, 0], ["O", "36f", 0.0272, 0.1852, 0.4]], "relaxed_in": "r²SCAN", "starting_structure": "a measured one from the Crystallography Open Database", "slab": {"atoms": 110, "thickness_A": 24.4, "surface_cell": {"a": 6.89, "b": 9.73, "gamma": 90.1}}}, "ground_state": {"method": "r²SCAN", "program": "dft", "energy_above_hull_meV_per_atom": 0, "magnetic_order": "none"}, "notes_on_the_results": {"notes": ["The lowest of the face's empty states lies only 0.80 eV under the vacuum level, and so may reach well outside the face."]}, "run_times": {"this_property": ["The learned potential PET-OMat, first guess at the structure, which DFT may not use (22 atoms): 8 s on 4 vCPUs (Intel Xeon).", "The learned potential PET-OMat, screening and relaxations of candidate slabs, 3 runs (at most 128 atoms): from 1.7 min (1 face) to 6.2 min (12 faces) on 16 vCPUs, summing to 9.7 min.", "r²SCAN relaxation in a fixed cell, 6 runs (cell with vacuum): from 31 s (66 atoms, 6 k-points, 4 steps) to 92 s (110 atoms, 6 k-points, 6 steps) on 16 vCPUs (AMD EPYC), summing to 6.0 min.", "r²SCAN single point, 10 runs (cell with vacuum): from 19 s (66 atoms, 4 k-points) to 1.7 min (66 atoms, 25 k-points) on 16 vCPUs (AMD EPYC), summing to 7.7 min.", "r²SCAN single point, 4 runs (22 atoms): from 14 s (36 k-points) to 33 s (45 k-points) on 4 vCPUs (AMD EPYC), summing to 94 s.", "r²SCAN single point with band energies, 3 runs (cell with vacuum): from 1.8 min (110 atoms, 9 k-points, bands at 17 k-points) to 2.5 min (66 atoms, 25 k-points, bands at 20 k-points) on 16 vCPUs (AMD EPYC), summing to 6.3 min.", "r²SCAN single point with band energies, 2 runs (22 atoms, bands at 1 k-point): 14 s (3×3×3 k-mesh) and 15 s (32 k-points) on 4 vCPUs (AMD EPYC).", "HSE06 single point with band energies (22 atoms, 32 k-points, bands at 1 k-point): 43 s on 16 vCPUs (AMD EPYC).", "HSE06 single point, 3 runs (cell with vacuum): from 13 min (44 atoms, 9 k-points) to 1.8 h (66 atoms, 4 k-points) on 16 vCPUs (AMD EPYC), summing to 2.4 h.", "Together these used 46 vCPU-hours.", "These runs were for 3 cuts of its faces together."]}}